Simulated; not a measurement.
{"formula": "NaAgHfF6", "space_group": "P-31c", "property": "band gap", "method": {"name": "HSE06, without phonons or spin–orbit coupling, but for the values that name the coupling", "program": "dft"}, "notes": ["The change that spin–orbit coupling makes to the gap is from HSE06 made self-consistent with it."], "structure": {"cell": {"a": 5.786, "c": 9.556}, "sites": [["Na", "2c", "1/3", "2/3", 0.25], ["Ag", "2b", 0, 0, 0], ["Hf", "2d", "2/3", "1/3", 0.25], ["F", "12i", 0.037, 0.3827, 0.6353]], "relaxed_in": "r²SCAN", "starting_structure": "a calculated one from the Alexandria database"}, "values": {"band_gap_eV": 5.21, "gap_type": "indirect", "valence_top_at": "M", "conduction_bottom_at": "Γ", "least_direct_gap_eV": 5.28, "least_direct_gap_at": "Γ", "band_gap_with_spin_orbit_eV": 5.13, "least_direct_gap_with_spin_orbit_eV": 5.17}, "ground_state": {"method": "r²SCAN", "program": "dft", "energy_above_hull_meV_per_atom": 53, "band_gap_eV": 3.64, "band_gap_with_spin_orbit_eV": 3.57, "magnetic_order": "none"}, "notes_on_the_results": {"on_the_method": {"known_error": "In our tests on ten ionic halides to which it gave 4 to 6 eV, HSE06 was 1.1 to 2.6 eV narrower than the measured band gap."}}, "run_times": {"this_property": ["HSE06 single point (18 atoms, 32 k-points): 18 s on 16 vCPUs (Intel Xeon).", "HSE06 single point with band energies (18 atoms, 18 k-points, bands at 1 k-point): 9 s on 16 vCPUs (AMD EPYC).", "HSE06+SOC single point with band energies (18 atoms, 18 k-points, bands at 1 k-point): 1.8 min on 32 vCPUs (Intel Xeon).", "Together these used 64 vCPU-minutes."]}}